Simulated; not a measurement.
{"formula": "Sr2Pb2ErCu3O8", "space_group": "P4/mmm", "property": "Bader charges", "method": {"name": "r²SCAN+U (U = 3 eV on Cu), with Bader's analysis of the density", "program": "our DFT code", "known_error": "In our tests on ten compounds of lanthanides with 4f in the core, our DFT code's charge on the lanthanide was 0.03 to 0.08 e higher than VASP's, and no other element's differed by more."}, "notes": ["Sites are numbered by element in the order of the structure's list, and are given only where an element's atoms differ by 0.05 e or more.", "A Bader charge is not an oxidation state: in a salt it's usually smaller, and in an alloy it also counts how the atoms share the space.", "Our own script averages the atoms' charges, and gives any maximum of the density on a bond between two like atoms of a non-metal or metalloid to those atoms.", "The values leave out spin–orbit coupling.", "The remaining notes are on the crystal's structure and ground state.", "Er is calculated as trivalent, with its 4f electrons held in the core, so their moment and levels are left out. Its PAW file is pslibrary's, regenerated with an added f projector that was set by agreement with VASP.", "VASP's runs for spin–orbit coupling didn't start from the ground state's filling of the orbitals, and with a U they may have ended in others.", "In our tests on ten oxides and oxychlorides of divalent Cu, the gap in r²SCAN with a U missed measured ones by 0.4 eV on average, and was from 1.0 too narrow to 0.4 too wide.", "The ground state's values with spin–orbit coupling are our DFT code's without it, plus the changes that VASP finds in r²SCAN+U, since our DFT code can't add it with our PAW files that hold 4f electrons in the core.", "r²SCAN+U can choose the wrong magnetic order, or give one to a crystal that really has none.", "Where Cu is beyond divalent, the gap and the moments can be false: r²SCAN with a U gave both to LaCuO₃, whose films are paramagnetic metals (Wang et al., arXiv:2504.07369, 2025)."], "structure": {"cell": {"a": 3.796, "c": 15.784}, "sites": [["Sr", "2g", 0, 0, 0.2187], ["Pb", "2h", 0.5, 0.5, 0.3858], ["Er", "1a", 0, 0, 0], ["Cu", "1b", 0, 0, 0.5], ["Cu", "2h", 0.5, 0.5, 0.1028], ["O", "2g", 0, 0, 0.3819], ["O", "2h", 0.5, 0.5, 0.2497], ["O", "4i", 0, 0.5, 0.0897]], "relaxed_in": "r²SCAN+U (U = 3 eV on Cu)", "starting_structure": "a calculated one from the Materials Project"}, "values": {"mean_charges_e": {"Sr": 1.61, "Pb": 1.17, "Er": 2.2, "Cu": 0.91, "O": -1.31}, "charges_of_unlike_sites_e": {"Cu1": 0.5, "Cu2": 1.11, "O1": -1.26, "O2": -1.36, "O3": -1.32}, "mean_basin_volumes_Å3": {"Sr": 16.4, "Pb": 22.1, "Er": 12.0, "Cu": 11.3, "O": 13.1}}, "ground_state": {"method": "r²SCAN+U", "program": "our DFT code", "energy_above_hull_meV_per_atom": 18, "magnetic_order_without_4f_moments": "antiferromagnetic"}, "run_times": {"this_property": ["Our DFT code, r²SCAN+U single point with Bader charges (32 atoms, 100 k-points, spin-polarised): 78 s on 16 vCPUs (AMD EPYC)."]}}